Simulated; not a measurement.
{"formula": "NaFeMo2O8", "space_group": "C2/c", "property": "band gap and magnetic moments under pressure", "method": {"name": "r²SCAN+U (U = 2.5 eV on Fe and 2.7 eV on Mo), from cells of slightly less and more volume with the shape and atoms relaxed, at 0 K", "program": "dft", "known_error": "In our tests of r²SCAN on nine mostly stiff crystals without moments, the gap's dE/d ln V was on average 1.0 eV from the measured one and its dE/dP 7 meV per GPa, though a soft crystal's error per GPa can be many times that, and those tests say nothing of a magnet's slopes."}, "notes": ["The remaining notes are on the crystal's structure and ground state.", "In our tests on oxides, the gap in r²SCAN with a U missed measured ones by 0.5 eV on average, and was about as often too wide as too narrow.", "r²SCAN+U can choose the wrong magnetic order, or give one to a crystal that really has none."], "caution": "Some of these results are doubtful; see the notes after them.", "structure": {"cell": {"a": 9.894, "b": 5.265, "c": 13.617, "beta": 91.03}, "sites": [["Na", "4e", 0, 0.0755, 0.25], ["Fe", "4a", 0, 0, 0], ["Mo", "8f", 0.1778, 0.4644, 0.6194], ["O", "8f", 0.0792, 0.1773, 0.6182], ["O", "8f", 0.103, 0.317, 0.0369], ["O", "8f", 0.1512, 0.1002, 0.4148], ["O", "8f", 0.1723, 0.3976, 0.2339]], "relaxed_in": "r²SCAN+U (U = 2.5 eV on Fe and 2.7 eV on Mo)", "starting_structure": "a calculated one from the Materials Project"}, "values": {"gap_slope_with_pressure_meV_per_GPa": -27.1, "gap_slope_with_log_volume_eV": 0.9, "least_direct_gap_slope_with_log_volume_eV": 0.85, "log_moment_slope_with_log_volume": 0.02, "hydrostatic_bulk_modulus_GPa": 33.4}, "ground_state": {"method": "r²SCAN+U", "program": "dft", "energy_above_hull_meV_per_atom": 2, "band_gap_eV": 2.81, "magnetic_order": "antiferromagnetic"}, "notes_on_the_results": {"notes": ["With 2% less and more volume (steps of 0.02 in ln V), and the shape and atoms relaxed, in the same magnetic order, the pressure changes by +0.69 and −0.64 GPa, which is a bulk modulus of 33.4 GPa. Each 1% of volume changes a by 0.05%, b by 0.38% and c by 0.57%, and the angles too.", "The r²SCAN+U gap changes by −20 meV when squeezed and by +16 meV when stretched, so dE/d ln V is 0.90 eV and dE/dP is −27.1 meV per GPa.", "The least direct gap changes by −19 meV when squeezed and by +15 meV when stretched, so its dE/d ln V is 0.85 eV and its dE/dP is −25.4 meV per GPa.", "The integral of the spin density's size, which is 0.41 μB per atom, changes by −0.03% when squeezed and by +0.03% when stretched, so d ln m/d ln V is 0.02.", "A slope of under 1 eV in the volume is within the method's error, so even its sign is unsure."]}, "run_times": {"this_property": ["r²SCAN+U relaxation in a fixed cell, 7 runs (96 atoms, 36 k-points, spin-polarised): from 2.6 min (4 steps) to 7.0 min (6 steps) on 16 vCPUs (AMD EPYC), summing to 29 min.", "r²SCAN+U single point with band energies, 3 runs (96 atoms, 36 k-points, bands at 22 k-points, spin-polarised): 2.6 to 2.7 min each on 16 vCPUs (AMD EPYC), summing to 7.9 min.", "Together these used 9.9 vCPU-hours."]}}